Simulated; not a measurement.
{"material": "amorphous SiO₂/largely crystalline HfO₂ with an oxide layer of 75% Ba and 25% La", "family": "dipole layers between amorphous silica and largely crystalline hafnia", "design": {"dopant": "Ba", "codopant": "La", "share": 25}, "added_cations_1e14_per_cm2": {"Ba": 5.44, "La": 1.81}, "method": "Learned potentials made this structure. NEP89 quenched the two films, and PET-MAD relaxed them, and then, with every mass set to 25 u, melted the middle of the stack at 5000 K, held it at 3200 K for 4.5 ps, cooled it to 1400 K in 9 ps and then to 100 K, and relaxed it. r²SCAN at 500 eV (PAW, Γ point, dipole correction) then relaxed it for up to 12 steps, towards 0.12 eV/Å. Atoms tagged 0 stayed where the potentials put them, and those tagged 2 moved as one body. The undoped stacks' and crystalline oxides' values were calculated beforehand in the DFT code, with the same PAW files. A threshold shift is the vacuum step of a blank, which is the same stack with a layer of HfO₂, less this stack's.", "check_against_measurements": "This method missed its check: for six elements, differences between mean shifts were 0.32 V off, where 0.25 was allowed and predicting no change gives 0.44. That supports a large change's direction, and not its size. The other quantities are unchecked. No measured shift was compared for Ba.", "limits": "There is no silicon channel, gate metal or fixed charge, and the layer was put at the interface by hand. The potentials have no explicit long-range electrostatics. PET-MAD's energies favour large dipoles more than r²SCAN's do, so it probably exaggerates differences between layers. The slab's free faces can set its gap. The melt's height is fixed by an assumed volume for each oxide, which the added thickness mostly repeats.", "note": "This is one small glass. Its step scatters from glass to glass by 0.6 to 1.2 V, depending on the layer, so only the mean of many is a prediction. A state's shares are as the DFT code divides it among the atoms, and another division would give other shares.", "zero_of_the_shifts": "The blank only adds HfO₂ to HfO₂, which should shift nothing, yet its vacuum step lies 0.26 ± 0.05 V from that of the stack with no layer, for an unknown cause. So the zero of these shifts is unsure by about that much, and those from the blank were mostly more negative than the measured ones.", "threshold_shift_of_all_cells_V": {"mean": -1.266, "standard_error": 0.076, "cells": 128, "mean_from_the_stack_with_no_layer": -1.001}, "r2SCAN": {"vacuum_step_hafnia_less_silica_eV": 0.672, "slab_gap_eV": 3.632, "highest_filled_state_shares": {"Si": 0.04, "O": 0.93, "Hf": 0.01, "Ba": 0.01, "La": 0.0}, "lowest_empty_state_shares": {"Si": 0.24, "O": 0.7, "Hf": 0.0, "Ba": 0.06, "La": 0.0}, "threshold_shift_V": -2.045, "largest_force_left_eV_per_angstrom": 0.116, "dopants": {"Ba": {"effective_coordination_number": 5.35, "oxygen_bond_angstrom": 2.678, "share_of_its_oxygens_on_Si": 0.44, "share_of_its_oxygens_on_Hf": 0.66}, "La": {"effective_coordination_number": 4.41, "oxygen_bond_angstrom": 2.344, "share_of_its_oxygens_on_Si": 0.5, "share_of_its_oxygens_on_Hf": 0.7}}, "Si_O_Si_bridges": 39, "oxygens_on_one_Si": 18, "O_O_bonds": 0}, "structure_from_the_learned_potentials": {"cell_angstrom": [10.5, 10.5, 30.0], "elements": "Si Si Si O Si O Si O O O O Si Si Si Si O O Si O Si Si O O Si O Si O O Si O O Si O Si O Si Si O Si Si Si O O O O O O O O Si O O O O Si O O O O O O O O O O O O O O O O O O Hf Hf O O O O O O O O O Hf O O O O O O O O Hf O O O Hf O Hf O O Hf O Hf Hf Hf O O O Hf O O Hf Hf O O Hf O O Hf Hf O O O Hf Hf O O Hf Hf O Hf O O O O Hf Hf O O Hf O O Ba O O Ba La O O O O La O Ba Ba Ba O O Ba", "tags": "10111100011101110101110110100110100001000111000001010100100100000101011121111211211122212221211122121122112222222211222211212111121121211212122111111111111111111", "positions_angstrom": [[3.821, 6.49, 13.538], [4.583, 10.281, 6.341], [4.363, 7.004, 10.802], [3.266, 5.421, 14.563], [8.94, 8.064, 12.061], [8.371, 4.095, 10.279], [7.96, 3.932, 8.727], [3.571, 0.845, 5.583], [2.392, 4.998, 7.845], [9.017, 2.921, 18.481], [5.702, 6.746, 9.894], [6.87, 6.366, 13.528], [2.43, 1.911, 6.1], [1.124, 2.196, 15.888], [5.497, 1.966, 10.67], [2.757, 0.583, 9.83], [4.439, 0.126, 7.944], [7.813, 2.526, 17.388], [9.932, 1.533, 7.6], [7.585, 4.097, 11.721], [8.038, 0.426, 11.084], [4.049, 5.936, 12.017], [4.771, 2.489, 9.122], [0.987, 7.92, 14.044], [7.492, 5.609, 14.728], [3.667, 1.329, 8.746], [3.103, 6.648, 9.861], [2.744, 3.464, 5.672], [8.448, 7.494, 6.898], [5.358, 7.045, 13.868], [6.85, 2.327, 20.311], [3.612, 7.319, 6.628], [8.492, 0.288, 14.909], [7.721, 10.218, 6.16], [0.664, 5.128, 5.979], [2.115, 6.365, 8.677], [6.062, 6.389, 8.367], [6.636, 0.79, 10.329], [2.249, 4.91, 6.22], [8.604, 1.15, 8.453], [9.87, 1.815, 5.996], [4.471, 1.339, 11.703], [0.532, 8.663, 10.104], [9.144, 6.977, 10.845], [9.361, 3.34, 5.658], [0.924, 1.578, 5.531], [7.606, 2.42, 8.268], [9.434, 7.773, 8.176], [8.337, 8.736, 5.858], [10.156, 7.423, 9.643], [4.711, 6.505, 7.506], [6.281, 3.191, 11.36], [7.852, 10.403, 7.772], [8.338, 9.366, 11.322], [9.651, 4.77, 6.402], [9.295, 4.494, 7.974], [0.625, 6.179, 9.25], [6.132, 10.405, 5.814], [3.072, 6.178, 5.572], [7.78, 7.71, 13.141], [4.128, 8.732, 6.042], [7.008, 7.414, 7.592], [8.808, 6.131, 6.068], [6.715, 4.896, 8.356], [2.352, 7.602, 7.638], [0.477, 6.736, 15.004], [8.712, 0.802, 5.416], [10.367, 8.177, 12.85], [2.51, 1.845, 7.727], [9.16, 0.856, 9.924], [4.365, 8.496, 11.352], [8.671, 3.67, 12.856], [8.675, 1.672, 24.51], [3.535, 6.917, 20.493], [3.487, 10.256, 20.399], [2.245, 5.485, 20.03], [2.503, 1.341, 16.072], [8.644, 3.423, 22.556], [10.028, 7.127, 18.689], [8.29, 2.883, 15.889], [0.99, 8.658, 24.584], [4.696, 8.683, 20.983], [4.446, 6.789, 18.721], [2.263, 8.45, 20.319], [4.799, 5.16, 23.04], [8.678, 8.664, 24.52], [8.642, 10.412, 22.564], [7.209, 7.834, 19.444], [5.919, 3.414, 22.744], [3.429, 1.665, 24.522], [8.648, 6.922, 22.554], [1.698, 0.239, 19.558], [0.674, 6.917, 22.755], [0.26, 1.556, 19.0], [4.291, 3.613, 18.798], [9.762, 5.099, 20.933], [3.43, 8.656, 24.51], [7.388, 6.914, 24.136], [9.756, 10.204, 18.699], [10.055, 5.168, 23.041], [0.12, 1.413, 16.92], [0.414, 2.054, 14.349], [7.383, 3.418, 24.136], [3.396, 6.894, 22.562], [6.018, 8.072, 17.722], [0.643, 8.806, 19.199], [10.055, 8.663, 23.053], [3.389, 10.417, 22.565], [3.39, 3.405, 22.556], [3.428, 5.151, 24.516], [10.055, 1.666, 23.048], [0.988, 1.666, 24.578], [0.985, 5.166, 24.574], [7.386, 10.416, 24.144], [2.847, 9.872, 15.933], [6.55, 3.502, 17.799], [0.667, 3.416, 22.758], [2.14, 10.412, 24.154], [6.239, 8.661, 24.568], [0.668, 10.413, 22.77], [8.542, 3.475, 20.478], [3.035, 3.695, 20.407], [6.234, 5.165, 24.566], [4.512, 8.895, 16.57], [8.675, 5.172, 24.507], [5.763, 5.141, 18.88], [5.499, 1.921, 18.96], [2.497, 7.58, 13.383], [9.844, 8.527, 20.909], [2.138, 6.908, 24.147], [8.809, 6.853, 20.276], [9.781, 1.828, 20.807], [4.798, 1.665, 23.046], [3.734, 10.114, 14.191], [6.236, 1.671, 24.569], [4.187, 1.727, 20.763], [1.522, 8.845, 17.356], [4.806, 8.66, 23.044], [8.912, 2.028, 14.142], [5.914, 10.415, 22.76], [1.182, 3.794, 16.053], [2.139, 3.412, 24.145], [5.92, 6.91, 22.745], [7.505, 5.159, 19.831], [7.661, 10.219, 20.278], [6.359, 6.176, 17.303], [4.862, 0.002, 18.945], [6.204, 9.644, 14.414], [9.594, 9.608, 16.393], [4.727, 5.163, 20.887], [7.509, 8.583, 16.562], [8.155, 1.162, 12.47], [7.11, 1.109, 17.744], [2.985, 10.127, 12.037], [1.154, 9.357, 14.766], [1.096, 9.973, 8.248], [2.363, 5.85, 17.013], [8.844, 5.609, 16.619], [6.911, 5.508, 12.148], [1.59, 2.942, 19.358], [1.019, 4.595, 13.498]]}, "structure_after_r2SCAN": {"cell_angstrom": [10.5, 10.5, 30.0], "elements": "Si Si Si O Si O Si O O O O Si Si Si Si O O Si O Si Si O O Si O Si O O Si O O Si O Si O Si Si O Si Si Si O O O O O O O O Si O O O O Si O O O O O O O O O O O O O O O O O O Hf Hf O O O O O O O O O Hf O O O O O O O O Hf O O O Hf O Hf O O Hf O Hf Hf Hf O O O Hf O O Hf Hf O O Hf O O Hf Hf O O O Hf Hf O O Hf Hf O Hf O O O O Hf Hf O O Hf O O Ba O O Ba La O O O O La O Ba Ba Ba O O Ba", "tags": "10111100011101110101110110100110100001000111000001010100100100000101011121111211211122212221211122121122112222222211222211212111121121211212122111111111111111111", "positions_angstrom": [[3.86, 6.662, 13.545], [4.583, 10.281, 6.341], [4.354, 7.023, 10.792], [3.374, 5.659, 14.661], [8.961, 8.123, 12.083], [8.353, 4.111, 10.277], [7.96, 3.932, 8.727], [3.571, 0.845, 5.583], [2.392, 4.998, 7.845], [9.025, 3.177, 18.472], [5.69, 6.755, 9.883], [6.846, 6.432, 13.508], [2.43, 1.911, 6.1], [1.188, 2.341, 15.876], [5.489, 2.02, 10.682], [2.73, 0.592, 9.808], [4.439, 0.126, 7.944], [7.82, 2.762, 17.391], [9.932, 1.533, 7.6], [7.554, 4.182, 11.717], [8.059, 0.488, 11.113], [4.047, 6.004, 12.051], [4.771, 2.489, 9.122], [0.992, 8.002, 14.015], [7.274, 5.584, 14.728], [3.667, 1.329, 8.746], [3.102, 6.583, 9.867], [2.744, 3.464, 5.672], [8.448, 7.494, 6.898], [5.391, 7.26, 13.76], [6.847, 2.612, 20.297], [3.612, 7.319, 6.628], [8.493, 0.477, 14.889], [7.721, 10.218, 6.16], [0.664, 5.128, 5.979], [2.115, 6.365, 8.677], [6.062, 6.389, 8.367], [6.644, 0.851, 10.381], [2.249, 4.91, 6.22], [8.604, 1.15, 8.453], [9.87, 1.815, 5.996], [4.434, 1.41, 11.691], [0.556, 8.686, 10.071], [9.149, 7.049, 10.85], [9.361, 3.34, 5.658], [0.924, 1.578, 5.531], [7.606, 2.42, 8.268], [9.434, 7.773, 8.176], [8.337, 8.736, 5.858], [10.162, 7.449, 9.644], [4.711, 6.505, 7.506], [6.245, 3.27, 11.363], [7.852, 10.403, 7.772], [8.282, 9.418, 11.394], [9.651, 4.77, 6.402], [9.295, 4.494, 7.974], [0.619, 6.199, 9.238], [6.132, 10.405, 5.814], [3.072, 6.178, 5.572], [7.89, 7.703, 13.222], [4.128, 8.732, 6.042], [7.008, 7.414, 7.592], [8.808, 6.131, 6.068], [6.715, 4.896, 8.356], [2.352, 7.602, 7.638], [0.486, 6.784, 14.921], [8.712, 0.802, 5.416], [10.411, 8.313, 12.801], [2.51, 1.845, 7.727], [9.168, 0.833, 9.912], [4.316, 8.54, 11.25], [8.633, 3.804, 12.861], [8.662, 1.96, 24.5], [3.586, 7.202, 20.477], [3.475, 10.533, 20.388], [2.291, 5.765, 19.982], [2.553, 1.462, 16.015], [8.632, 3.711, 22.545], [10.033, 7.383, 18.656], [8.336, 3.073, 15.893], [0.977, 8.946, 24.573], [4.71, 8.974, 20.964], [4.495, 7.049, 18.696], [2.285, 8.703, 20.302], [4.786, 5.448, 23.029], [8.665, 8.953, 24.509], [8.629, 10.7, 22.553], [7.234, 8.121, 19.403], [5.906, 3.702, 22.733], [3.416, 1.953, 24.512], [8.635, 7.21, 22.544], [1.674, 0.484, 19.573], [0.662, 7.205, 22.744], [0.259, 1.807, 19.007], [4.28, 3.878, 18.777], [9.767, 5.376, 20.92], [3.417, 8.944, 24.5], [7.376, 7.202, 24.126], [9.758, 10.449, 18.684], [10.042, 5.457, 23.031], [0.174, 1.632, 16.929], [0.444, 2.196, 14.354], [7.37, 3.706, 24.126], [3.383, 7.182, 22.552], [6.067, 8.274, 17.69], [0.65, 9.056, 19.212], [10.042, 8.952, 23.042], [3.376, 10.705, 22.555], [3.377, 3.693, 22.546], [3.415, 5.44, 24.506], [10.042, 1.954, 23.038], [0.975, 1.954, 24.568], [0.972, 5.454, 24.564], [7.373, 10.704, 24.134], [2.868, 9.991, 15.936], [6.549, 3.738, 17.771], [0.654, 3.704, 22.747], [2.127, 10.7, 24.143], [6.226, 8.95, 24.557], [0.655, 10.701, 22.76], [8.543, 3.746, 20.475], [3.036, 3.967, 20.399], [6.221, 5.453, 24.555], [4.561, 9.098, 16.545], [8.662, 5.461, 24.496], [5.777, 5.376, 18.867], [5.484, 2.187, 18.95], [2.492, 7.676, 13.323], [9.851, 8.788, 20.889], [2.125, 7.196, 24.136], [8.825, 7.112, 20.245], [9.78, 2.101, 20.804], [4.785, 1.954, 23.035], [3.724, 10.16, 14.153], [6.223, 1.959, 24.558], [4.194, 2.009, 20.751], [1.553, 9.058, 17.361], [4.793, 8.948, 23.033], [8.946, 2.211, 14.154], [5.901, 10.703, 22.749], [1.329, 3.931, 16.009], [2.126, 3.7, 24.134], [5.908, 7.198, 22.735], [7.52, 5.428, 19.809], [7.665, 10.494, 20.274], [6.414, 6.392, 17.297], [4.794, 0.295, 18.897], [6.239, 9.804, 14.385], [9.605, 9.816, 16.403], [4.745, 5.438, 20.873], [7.554, 8.739, 16.485], [8.271, 1.298, 12.434], [7.124, 1.347, 17.765], [2.956, 10.158, 12.042], [1.169, 9.415, 14.774], [1.113, 9.976, 8.221], [2.33, 6.003, 17.117], [8.811, 5.842, 16.507], [6.893, 5.617, 12.094], [1.596, 3.196, 19.356], [1.312, 4.639, 13.522]]}, "run_times": ["melt and quench of 2 cells with the learned potential PET-MAD, 64 runs (161 atoms): 2,527 to 5,559 s each on 4 vCPUs (AMD EPYC, Intel Xeon).", "r²SCAN relaxation, 128 runs (161 atoms): 138 to 1,475 s each on 16 vCPUs (AMD EPYC, Intel Xeon).", "HSE06 single point, 4 runs (161 atoms): 414 to 770 s each on 16 vCPUs (AMD EPYC, Intel Xeon)."]}